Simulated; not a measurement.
{"formula": "Sr2MnTiO5", "space_group": "Ima2", "property": "electronic permittivity and Born charges", "method": {"name": "HSE06 perturbation theory, with the ions held, on the structure from r²SCAN+U (U = 1.7 eV on Mn and 1.4 eV on Ti), in its magnetic order and averaged over that order's domains", "program": "dft", "known_error": "In our tests of HSE06 on 15 magnetic insulators, beside four in which it gave no value or didn't finish, the electronic permittivity was typically 6% from the measured one, and no crystal's mean error was much over 10%, except in two compounds of Eu, whose values were 20 and 51% too high."}, "notes": ["The indices and the reflectance, at normal incidence, hold well below the gap and above the vibrations, and the polarisability is by Clausius and Mossotti's relation. A single permittivity is a mean over directions, and the single index and the reflectance follow from the mean electronic permittivity. The principal indices are listed lowest first, and the birefringence is their spread.", "Tensors have x along a and y in the plane of a and b, and a Born tensor is that of the atom at its site's listed position, with a row for each direction of the field. An element's sites are numbered in the structure's order.", "The structure's stability wasn't tested in HSE06.", "The remaining notes are on the crystal's structure and ground state.", "In our tests on oxides of divalent Mn or Ni, the gap in r²SCAN with a U was mostly too narrow, by up to 1.8 eV.", "r²SCAN+U can choose the wrong magnetic order, or give one to a crystal that really has none."], "caution": "Some of these results are doubtful; see the notes after them.", "structure": {"cell": {"a": 15.899, "b": 5.599, "c": 5.548}, "sites": [["Sr", "8c", 0.113, 0.0101, 0], ["Mn", "4b", 0.25, 0.5572, 0.028], ["Ti", "4a", 0, 0, 0.4986], ["O", "4b", 0.25, 0.6088, 0.3879], ["O", "8c", 0.0069, 0.7464, 0.2439], ["O", "8c", 0.1241, 0.0329, 0.4828]], "relaxed_in": "r²SCAN+U (U = 1.7 eV on Mn and 1.4 eV on Ti)", "starting_structure": "a calculated one from the Materials Project"}, "values": {"electronic_permittivity": 4.31, "refractive_index": 2.08, "principal_refractive_indices": [2.053, 2.056, 2.119], "birefringence": 0.065, "reflectance_below_the_gap": 0.122, "electronic_polarisability_Å3_per_formula_unit": 15.5, "electronic_permittivity_tensor": [[4.49, 0, 0], [0, 4.23, 0], [0, 0, 4.22]], "born_charges_e": [{"site": "Sr", "mean": 2.43, "tensor": [[2.41, -0.22, -0.13], [-0.18, 2.46, 0.04], [-0.06, 0.05, 2.41]]}, {"site": "Mn", "mean": 2.14, "tensor": [[2.97, 0, 0], [0, 1.52, -0.15], [0, -0.22, 1.93]]}, {"site": "Ti", "mean": 6.16, "tensor": [[5.51, 0.3, 0], [-0.23, 6.55, 0], [0, 0, 6.41]]}, {"site": "O1", "mean": -2.31, "tensor": [[-2.59, 0, 0], [0, -1.97, -0.24], [0, -0.31, -2.38]]}, {"site": "O2", "mean": -2.9, "tensor": [[-1.52, 0.01, 0.02], [-0.02, -3.62, -1.61], [-0.02, -1.62, -3.56]]}, {"site": "O3", "mean": -2.52, "tensor": [[-3.83, 0.06, 0.01], [0.12, -1.89, 0.02], [-0.01, 0, -1.83]]}]}, "ground_state": {"method": "r²SCAN+U", "program": "dft", "energy_above_hull_meV_per_atom": 42, "magnetic_order": "antiferromagnetic"}, "notes_on_the_results": {"notes": ["Where the gap without exact exchange is narrow or closed, as it is here, HSE06's electronic permittivity can be far off."]}, "run_times": {"this_property": ["HSE06 single point (36 atoms, 20 k-points, spin-polarised): 1.9 min on 16 vCPUs (AMD EPYC).", "HSE06 DFPT permittivity and Born charges with their ground state (36 atoms, 20 k-points, spin-polarised): 56 min on 32 vCPUs (AMD EPYC).", "Together these used 30 vCPU-hours."]}}